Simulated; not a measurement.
{"material": "SiH on WSTe", "family": "stacked monolayers of unlike semiconductors", "design": {"first": "WSTe", "second": "SiH"}, "what": "The band offsets of one monolayer on another. The barrier for an electron is the second sheet's conduction edge less the first's, and for a hole the first's valence edge less the second's. Where a sheet's two faces are of different elements, the one named last faces the other sheet. A polar sheet's free structure may be given either way up. No sheet's stability was tested. Structures are Cartesian, in Å.", "method": "Each free sheet is relaxed in r²SCAN+rVV10 within its structure type, after a rough relaxation in PBEsol. Its band edges against the vacuum are HSE06's, with r²SCAN's shift by spin–orbit coupling. A slightly strained common cell, relaxed in r²SCAN+rVV10, adds the dipole that joining makes. It stands for a twisted or incommensurate stack, on which the spacing and binding depend. The sheets' mixing of states and screening of each other are left out, as are excitons, and an alloy is one ordered cell. All is in VASP, without spin polarisation.", "check_against_measurements": {"summary": "No barrier for electrons was scored against a measurement in this family. Five between dichalcogenides of Mo, W or Pt were missed by 0.07 eV on average (Baranowski 2017, Li 2021, Catanzaro 2023, Zhao 2024, Zhang 2025). The one that was found for another sheet, from MoS₂ into BN, is converted from two measurements for holes that disagree (Xing 2020, Huberich 2026), and the calculation is 1.3 eV under their mean. The barrier for holes failed its check, mostly through doubtful measurements that it missed by up to 2.8 eV, as from WSe₂ into SnS₂ (Zribi 2019). It was 0.4 to 0.5 eV too small into BN from three dichalcogenides (Ulstrup 2019, Sushko 2020, Magorrian 2022), and 0.4 too large from MoSe₂ into PbI₂ (Xiao 2020). From WS₂ into GaS it is 0.97 eV, against 0.58 for stoichiometric GaS and 0.92 for a sulphur-poor film (Lu 2021). The least change below is a guess from those misses. No binding energy was checked.", "properties": {"barrier for electrons": {"bar": "unchecked", "least_change_taken_as_resolved": "0.6 eV"}}, "failed": {"barrier for holes": "an error in a change of 1.12 eV, against a bar of 0.35 and 1.07 for predicting no change, mostly through three doubtful measurements among nine"}}, "caution": "Some of these results are doubtful; see the notes after them.", "first": {"name": "WSTe", "formula": "WTeS", "structure_type": "trigonal prisms, like MoS₂", "edges_against_the_facing_vacuum_eV": {"r2SCAN": {"valence": -4.419, "conduction": -3.064}, "HSE06": {"valence": -4.64, "conduction": -2.903}, "HSE06_with_spin_orbit_shift": {"valence": -4.597, "conduction": -2.948}}, "edges_in_this_cell's_zone": ["0.06 Å⁻¹ from Γ", "K"], "gap_eV": 1.649, "least_direct_gap_eV": 1.746, "vacuum_rise_from_far_to_facing_side_eV": -1.481, "before_relaxing": {"symbols": ["S", "W", "Te"], "cell": [[3.1702, 0.0, 0.0], [-1.5851, 2.745474, 0.0], [0.0, 0.0, 17.635568]], "positions": [[0.0, 1.830316, 7.0], [0.0, 0.0, 8.583144], [0.0, 1.830316, 10.635568]]}, "relaxed": {"symbols": ["S", "W", "Te"], "cell": [[3.349885, 0.0, 0.0], [-1.674943, 2.901086, 0.0], [0.0, 0.0, 17.371237]], "positions": [[-0.0, 1.934057, 7.0], [-0.0, 0.0, 8.476005], [-0.0, 1.934057, 10.371237]]}}, "second": {"name": "SiH", "formula": "SiH", "structure_type": "a honeycomb capped on both sides", "edges_against_the_facing_vacuum_eV": {"r2SCAN": {"valence": -5.288, "conduction": -2.831}, "HSE06": {"valence": -5.566, "conduction": -2.642}, "HSE06_with_spin_orbit_shift": {"valence": -5.55, "conduction": -2.643}}, "edges_in_this_cell's_zone": ["Γ", "M"], "gap_eV": 2.907, "least_direct_gap_eV": 3.195, "vacuum_rise_from_far_to_facing_side_eV": -0.0, "before_relaxing": {"symbols": ["H", "Si", "Si", "H"], "cell": [[3.7074, 0.0, 0.0], [-1.8537, 3.210703, 0.0], [0.0, 0.0, 17.428893]], "positions": [[0.0, 0.0, 7.0], [0.0, 0.0, 8.42], [-0.0, 2.140468, 9.008893], [-0.0, 2.140468, 10.428893]]}, "relaxed": {"symbols": ["H", "Si", "Si", "H"], "cell": [[3.856507, 0.0, 0.0], [-1.928253, 3.339833, 0.0], [0.0, 0.0, 17.708693]], "positions": [[0.0, 0.0, 7.0], [0.0, 0.0, 8.491607], [0.0, 2.226555, 9.217086], [0.0, 2.226555, 10.708693]]}}, "alignment": "type I, with both carriers lowest in WSTe", "barriers_from_first_into_second_eV": {"electron": 0.314, "hole": 0.944}, "stack": {"principal_strains": [[-0.0015, -0.0015], [0.0015, 0.0015]], "spacing_A": 3.002, "rigid_binding_meV_per_A2": 10.15, "rise_of_second_sheet_by_the_dipole_eV": 0.009, "before_relaxing": {"symbols": ["S", "W", "Te", "S", "W", "Te", "S", "W", "Te", "S", "W", "Te", "H", "Si", "Si", "H", "H", "Si", "Si", "H", "H", "Si", "Si", "H"], "cell": [[6.689726, 0.0, 0.0], [-3.344863, 5.793473, 0.0], [0.0, 0.0, 23.95093]], "positions": [[0.0, 1.931157, 7.0], [0.0, 0.0, 8.476005], [0.0, 1.931157, 10.371237], [-1.672431, 4.827893, 7.0], [-1.672432, 2.896736, 8.476005], [-1.672431, 4.827893, 10.371237], [3.344863, 1.931157, 7.0], [3.344863, 0.0, 8.476005], [3.344863, 1.931157, 10.371237], [1.672432, 4.827893, 7.0], [1.672431, 2.896736, 8.476005], [1.672432, 4.827893, 10.371237], [3.654863, 2.101158, 16.95093], [3.654863, 2.101158, 15.459323], [2.539909, 0.17, 14.733844], [2.539909, 0.17, 13.242237], [0.31, 4.032315, 16.95093], [0.31, 4.032315, 15.459323], [-0.804954, 2.101158, 14.733844], [-0.804954, 2.101158, 13.242237], [0.31, 0.17, 16.95093], [0.31, 0.17, 15.459323], [2.539909, 4.032315, 14.733844], [2.539909, 4.032315, 13.242237]]}, "relaxed": {"symbols": ["S", "W", "Te", "S", "W", "Te", "S", "W", "Te", "S", "W", "Te", "H", "Si", "Si", "H", "H", "Si", "Si", "H", "H", "Si", "Si", "H"], "cell": [[6.689726, 0.0, 0.0], [-3.344863, 5.793473, 0.0], [0.0, 0.0, 24.084822]], "positions": [[8.6e-05, 1.931153, 7.0], [-7.4e-05, -0.000137, 8.475979], [0.001779, 1.930773, 10.37156], [-1.672504, 4.827791, 7.00022], [5.017364, 2.896584, 8.476484], [-1.673256, 4.826736, 10.374477], [3.344863, 1.931165, 7.00035], [3.344514, 9.4e-05, 8.476734], [3.345169, 1.931455, 10.375762], [1.672239, 4.828008, 7.000134], [1.672625, 2.896943, 8.476222], [1.671061, 4.829109, 10.373388], [3.654675, 2.1011, 17.084822], [3.655213, 2.101126, 15.593018], [2.540451, 0.170389, 14.868634], [2.540346, 0.170376, 13.374868], [0.310021, 4.032364, 17.084578], [0.310251, 4.032173, 15.592395], [-0.805895, 2.101511, 14.869482], [-0.806254, 2.101478, 13.376487], [0.310029, 0.170017, 17.084509], [0.310205, 0.16995, 15.592223], [2.540368, 4.031778, 14.868984], [2.540492, 4.031626, 13.375568]]}}, "notes_on_the_results": {"warnings": ["One barrier is too near zero for this method to settle the type of alignment."]}, "run_times": ["r²SCAN+rVV10 relaxation of a free sheet in VASP, on 10×10 k-points (3 atoms): 247 s on 16 vCPUs (Intel Xeon).", "r²SCAN and HSE06 bands of a free sheet in VASP, on 18×18 k-points (3 atoms): 421 s on 16 vCPUs (AMD EPYC).", "r²SCAN bands of a free sheet with spin–orbit coupling in VASP, on 36×36 k-points (3 atoms): 406 s on 16 vCPUs (Intel Xeon).", "r²SCAN+rVV10 relaxation of a free sheet in VASP, on 8×8 k-points (4 atoms): 206 s on 16 vCPUs (AMD EPYC).", "r²SCAN and HSE06 bands of a free sheet in VASP, on 12×12 k-points (4 atoms): 108 s on 16 vCPUs (Intel Xeon).", "r²SCAN bands of a free sheet with spin–orbit coupling in VASP, on 24×24 k-points (4 atoms): 93 s on 16 vCPUs (AMD EPYC).", "r²SCAN+rVV10 search for the stack's spacing in VASP, on 3×3 k-points (24 atoms): 1,179 s on 16 vCPUs (AMD EPYC).", "r²SCAN+rVV10 relaxation of the stack in VASP, on 3×3 k-points (24 atoms): 407 s on 16 vCPUs (Intel Xeon).", "r²SCAN+rVV10 energy and dipole of the stack in VASP, on 3×3 k-points (24 atoms): 210 s on 16 vCPUs (AMD EPYC).", "r²SCAN+rVV10 energy and dipole of the stack's lower sheet in VASP, on 3×3 k-points (12 atoms): 148 s on 16 vCPUs (Intel Xeon).", "r²SCAN+rVV10 energy and dipole of the stack's upper sheet in VASP, on 3×3 k-points (12 atoms): 114 s on 16 vCPUs (Intel Xeon)."]}